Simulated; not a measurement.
{"material": "amorphous Si₀.₈Ge₀.₂O₁.₇₁N₀.₁₉ on 4H-SiC", "family": "amorphous insulators on GaN and silicon carbide", "design": {"channel": "4H-SiC", "host": "Si", "guest": "Ge", "share": 0.2, "nitrogen": 0.1}, "what": "one cell of amorphous Si₀.₈Ge₀.₂O₁.₇₁N₀.₁₉", "formula": "Ge8N8O68Si32", "method": "Quenched from the melt with the learned potential PET-MAD, which also gave the vibrations, and relaxed with its cell in r²SCAN (our DFT code). The gap with vibrations is from one snapshot, so its difference from the gap at rest is noisy. A gap is at Γ. It passes over one filled level for every 20 anions, and up to as many empty ones that are spread over fewer than ten atoms. The optical permittivity is from r²SCAN in VASP.", "check_against_measurements": {"summary": "Barriers for holes were compared with 18 photoemission values from three groups, mostly of simple oxides on GaN. A change of insulator within one group's values was 0.63 eV off, against 1.03 eV for predicting no change, but among the metal oxides alone it was hardly better than predicting no change. Barriers for electrons failed the same check (1.6 eV off, no better than no change), and oxynitrides, the interface's own dipole and the other properties are unchecked.", "properties": {"barrier for holes": {"bar": "missed, with an error in a change of 0.63 eV, where 0.5 was allowed and predicting no change gives 1.03", "least_change_taken_as_resolved": "0.65 eV"}}, "failed": {"barrier for electrons": "an error in a change of 1.63 eV, against a bar of 0.50 and 1.60 for predicting no change"}}, "known_limit": "Against 12 measured cases on GaN and SiC, ten of this method's conduction edges were within about 0.8 eV, as often high as low. MgO's was about 3 eV too low, and that of an oxide of Al and Ti 1.5 eV too high. So a change in the barrier for electrons between insulators was no better than predicting none.", "caveats": ["By our own rule, a cell is partly crystallised if its cations' strongest Bragg peak is over half a perfect crystal's. Glassy ones have 0.15 to 0.4 of it, and some lie between.", "The hybrid's gaps of these glasses can miss those of real films by about 2 eV either way. Silica's is 9.9 eV against a measured 8.9 (Afanas'ev and Stesmans, 2000), and MgO's barriers on GaN are 2.3 eV for holes and 0.1 for electrons, against a measured 1.2 and 2.8 (Supardan and colleagues, 2019)."], "quench_ps": 13.8, "partly_crystallised": false, "density_g_cm3": 2.65, "optical_permittivity_zz": 2.393, "gap_ev": {"r2scan": 4.131, "hse06": 5.255, "dielectric_dependent_pbe0": 7.732, "dielectric_dependent_pbe0_with_vibrations": 7.697}, "cations": {"Ge": {"anions_around": 4.125, "median_bond_angstrom": 1.765}, "Si": {"anions_around": 4.0, "median_bond_angstrom": 1.633}}, "largest_force_left_ev_angstrom": 0.037, "structure_from_learned_potential": {"lattice_angstrom": [[11.873, 0.0, 0.0], [0.0, 11.873, 0.0], [0.0, 0.0, 11.873]], "sites_fractional": [["O", 0.0661, 0.8904, 0.9595], ["Ge", 0.4771, 0.8675, 0.4973], ["N", 0.7772, 0.3004, 0.0104], ["O", 0.8673, 0.5425, 0.6103], ["Si", 0.9157, 0.4721, 0.7177], ["O", 0.7098, 0.1955, 0.8186], ["Si", 0.8932, 0.7989, 0.2213], ["O", 0.6509, 0.834, 0.7733], ["Si", 0.2541, 0.4841, 0.8328], ["O", 0.217, 0.3706, 0.7686], ["O", 0.2717, 0.045, 0.6814], ["Si", 0.8761, 0.6506, 0.8969], ["O", 0.0536, 0.0019, 0.1404], ["Si", 0.6657, 0.2405, 0.0884], ["O", 0.8844, 0.8693, 0.0993], ["O", 0.6029, 0.1527, 0.0031], ["Si", 0.2453, 0.6699, 0.6615], ["Si", 0.2008, 0.9286, 0.7129], ["N", 0.2033, 0.8073, 0.6372], ["Si", 0.1688, 0.9339, 0.1686], ["O", 0.0641, 0.9508, 0.731], ["O", 0.3841, 0.6617, 0.6716], ["O", 0.2724, 0.2915, 0.1408], ["O", 0.0222, 0.3993, 0.6754], ["O", 0.638, 0.402, 0.8705], ["Si", 0.773, 0.8856, 0.8135], ["O", 0.9948, 0.675, 0.469], ["O", 0.159, 0.0935, 0.9301], ["Si", 0.3568, 0.9906, 0.3038], ["O", 0.7872, 0.9305, 0.4784], ["O", 0.5836, 0.5904, 0.7687], ["Si", 0.1577, 0.0991, 0.3681], ["O", 0.4493, 0.7221, 0.8805], ["O", 0.38, 0.2045, 0.538], ["O", 0.7828, 0.2626, 0.3727], ["O", 0.5823, 0.3188, 0.514], ["O", 0.922, 0.2352, 0.2051], ["Si", 0.7356, 0.8119, 0.4241], ["Si", 0.6481, 0.0934, 0.8885], ["N", 0.1365, 0.5476, 0.1487], ["O", 0.3284, 0.6528, 0.2679], ["Si", 0.32, 0.7667, 0.3514], ["Si", 0.9904, 0.5766, 0.1199], ["O", 0.2216, 0.4503, 0.9608], ["Ge", 0.2511, 0.4354, 0.1021], ["Ge", 0.9496, 0.9755, 0.3952], ["Si", 0.8215, 0.1734, 0.274], ["O", 0.4495, 0.8772, 0.6427], ["O", 0.9625, 0.6412, 0.0019], ["O", 0.6251, 0.9996, 0.6113], ["O", 0.1692, 0.2345, 0.6147], ["Ge", 0.6878, 0.2169, 0.4737], ["O", 0.941, 0.5725, 0.8064], ["O", 0.2143, 0.0664, 0.4853], ["Si", 0.7464, 0.3195, 0.8667], ["Ge", 0.2208, 0.6722, 0.1419], ["O", 0.6021, 0.8282, 0.433], ["O", 0.5431, 0.5628, 0.9847], ["O", 0.7787, 0.7117, 0.5045], ["O", 0.9404, 0.7549, 0.6627], ["Ge", 0.912, 0.3152, 0.0827], ["Si", 0.4528, 0.6653, 0.0052], ["O", 0.0284, 0.2724, 0.0034], ["Si", 0.2642, 0.1418, 0.5844], ["Si", 0.1862, 0.9596, 0.944], ["N", 0.3901, 0.4755, 0.1535], ["N", 0.0139, 0.9063, 0.5175], ["O", 0.4962, 0.6948, 0.1347], ["O", 0.1512, 0.7954, 0.1668], ["O", 0.5787, 0.3322, 0.1452], ["O", 0.754, 0.5913, 0.9195], ["O", 0.5366, 0.0413, 0.8242], ["O", 0.7792, 0.1395, 0.5627], ["Si", 0.4479, 0.5935, 0.2135], ["Si", 0.9668, 0.8928, 0.6518], ["N", 0.4273, 0.3081, 0.3265], ["O", 0.3903, 0.1086, 0.2402], ["O", 0.775, 0.7974, 0.2938], ["O", 0.9422, 0.0702, 0.9648], ["O", 0.7156, 0.1645, 0.1875], ["Si", 0.4907, 0.3955, 0.229], ["O", 0.041, 0.2161, 0.7966], ["Si", 0.4514, 0.6222, 0.7807], ["Ge", 0.5549, 0.9352, 0.7246], ["O", 0.389, 0.5081, 0.8273], ["Si", 0.0409, 0.1616, 0.9223], ["N", 0.2137, 0.996, 0.2867], ["Si", 0.1107, 0.3038, 0.7159], ["O", 0.5383, 0.5179, 0.2844], ["O", 0.9308, 0.4555, 0.1239], ["O", 0.2011, 0.5977, 0.7742], ["O", 0.9807, 0.867, 0.299], ["Si", 0.4804, 0.2432, 0.4512], ["O", 0.3149, 0.6633, 0.0292], ["O", 0.8383, 0.0461, 0.3166], ["Si", 0.3235, 0.2314, 0.255], ["O", 0.9379, 0.6692, 0.2072], ["O", 0.8355, 0.3799, 0.7831], ["O", 0.8473, 0.7843, 0.8687], ["O", 0.5705, 0.1414, 0.417], ["Si", 0.9738, 0.9556, 0.0385], ["O", 0.252, 0.9056, 0.8394], ["O", 0.4012, 0.7474, 0.4562], ["Ge", 0.1142, 0.7609, 0.5081], ["O", 0.1922, 0.7846, 0.3828], ["O", 0.2555, 0.9487, 0.0617], ["Si", 0.759, 0.0072, 0.5918], ["O", 0.1899, 0.6233, 0.5476], ["O", 0.2118, 0.2194, 0.332], ["O", 0.4144, 0.983, 0.429], ["Si", 0.6337, 0.5368, 0.8853], ["O", 0.3752, 0.8593, 0.2624], ["O", 0.0252, 0.1041, 0.3784], ["Si", 0.8965, 0.6683, 0.5618], ["O", 0.7356, 0.9869, 0.901], ["N", 0.8382, 0.9493, 0.6973]]}, "structure_after_r2scan": {"lattice_angstrom": [[11.964, 0.228, 0.173], [0.228, 11.463, 0.262], [0.173, 0.262, 12.259]], "sites_fractional": [["O", 0.0702, 0.8835, 0.9725], ["Ge", 0.4736, 0.8577, 0.4998], ["N", 0.7759, 0.2936, 0.0067], ["O", 0.8686, 0.5441, 0.6283], ["Si", 0.9227, 0.4729, 0.7316], ["O", 0.7033, 0.1997, 0.8183], ["Si", 0.896, 0.8008, 0.2323], ["O", 0.6585, 0.8369, 0.7691], ["Si", 0.2613, 0.4735, 0.8358], ["O", 0.2289, 0.3563, 0.7772], ["O", 0.2684, 0.0398, 0.6732], ["Si", 0.8768, 0.6531, 0.9028], ["O", 0.0561, 0.0086, 0.1394], ["Si", 0.6649, 0.2304, 0.0824], ["O", 0.8875, 0.8761, 0.1127], ["O", 0.5996, 0.1494, 0.0007], ["Si", 0.2492, 0.6624, 0.663], ["Si", 0.1959, 0.9252, 0.7146], ["N", 0.2024, 0.8043, 0.6395], ["Si", 0.1726, 0.9399, 0.1703], ["O", 0.0597, 0.9509, 0.7284], ["O", 0.3863, 0.6564, 0.6733], ["O", 0.2793, 0.2863, 0.1371], ["O", 0.0364, 0.4103, 0.688], ["O", 0.642, 0.4098, 0.8715], ["Si", 0.7751, 0.8918, 0.809], ["O", 0.0023, 0.671, 0.4831], ["O", 0.1603, 0.0911, 0.9327], ["Si", 0.3568, 0.9857, 0.3068], ["O", 0.7809, 0.9331, 0.488], ["O", 0.5835, 0.6027, 0.7731], ["Si", 0.1562, 0.1048, 0.365], ["O", 0.4326, 0.7267, 0.8754], ["O", 0.3761, 0.1995, 0.5251], ["O", 0.7661, 0.268, 0.3473], ["O", 0.5713, 0.3236, 0.4943], ["O", 0.9161, 0.2244, 0.1926], ["Si", 0.7367, 0.8157, 0.4323], ["Si", 0.6402, 0.0939, 0.8858], ["N", 0.1351, 0.5445, 0.1454], ["O", 0.3263, 0.6464, 0.2703], ["Si", 0.323, 0.7565, 0.3577], ["Si", 0.9884, 0.5746, 0.1216], ["O", 0.2233, 0.4447, 0.9609], ["Ge", 0.2535, 0.4351, 0.0975], ["Ge", 0.9539, 0.9768, 0.3958], ["Si", 0.8141, 0.1687, 0.2637], ["O", 0.4605, 0.8752, 0.6418], ["O", 0.9557, 0.6448, 0.0078], ["O", 0.6253, 0.0244, 0.6202], ["O", 0.1748, 0.2437, 0.613], ["Ge", 0.6818, 0.2213, 0.4569], ["O", 0.9448, 0.5699, 0.8194], ["O", 0.2034, 0.071, 0.4833], ["Si", 0.7474, 0.3185, 0.8683], ["Ge", 0.2158, 0.6721, 0.1469], ["O", 0.6031, 0.8286, 0.4396], ["O", 0.5411, 0.572, 0.9826], ["O", 0.7836, 0.7097, 0.5104], ["O", 0.9377, 0.7573, 0.665], ["Ge", 0.9074, 0.3133, 0.075], ["Si", 0.4409, 0.6719, 1.0], ["O", 0.0238, 0.2778, 0.9921], ["Si", 0.2608, 0.1405, 0.5755], ["Si", 0.188, 0.9515, 0.9473], ["N", 0.3894, 0.4779, 0.1447], ["N", 0.0138, 0.9096, 0.5188], ["O", 0.4813, 0.7056, 0.1227], ["O", 0.1509, 0.7982, 0.1837], ["O", 0.5785, 0.3259, 0.1383], ["O", 0.7527, 0.5988, 0.9208], ["O", 0.5327, 0.0416, 0.8247], ["O", 0.7787, 0.1526, 0.5467], ["Si", 0.4432, 0.5966, 0.2025], ["Si", 0.9656, 0.8986, 0.6507], ["N", 0.4253, 0.3078, 0.3176], ["O", 0.3959, 0.104, 0.2413], ["O", 0.7787, 0.8011, 0.3058], ["O", 0.9438, 0.0712, 0.9652], ["O", 0.7155, 0.1474, 0.1787], ["Si", 0.4907, 0.3928, 0.2184], ["O", 0.0486, 0.2114, 0.794], ["Si", 0.4491, 0.6225, 0.7837], ["Ge", 0.5573, 0.9405, 0.7215], ["O", 0.3942, 0.501, 0.8327], ["Si", 0.0419, 0.1622, 0.9197], ["N", 0.2154, 0.0005, 0.2838], ["Si", 0.1224, 0.3037, 0.7198], ["O", 0.5376, 0.5167, 0.2662], ["O", 0.9279, 0.4519, 0.1239], ["O", 0.2047, 0.5898, 0.7751], ["O", 0.9832, 0.8629, 0.3065], ["Si", 0.4761, 0.2414, 0.4404], ["O", 0.3044, 0.67, 0.0304], ["O", 0.8374, 0.044, 0.3235], ["Si", 0.326, 0.2309, 0.2529], ["O", 0.94, 0.6664, 0.2113], ["O", 0.845, 0.3738, 0.7914], ["O", 0.8538, 0.791, 0.8676], ["O", 0.5708, 0.1359, 0.4124], ["Si", 0.9781, 0.9572, 0.0464], ["O", 0.2447, 0.9002, 0.8384], ["O", 0.406, 0.7339, 0.4576], ["Ge", 0.1184, 0.758, 0.5156], ["O", 0.1976, 0.7848, 0.3933], ["O", 0.2574, 0.9407, 0.0611], ["Si", 0.7572, 0.0189, 0.5909], ["O", 0.1995, 0.6159, 0.5539], ["O", 0.2138, 0.2267, 0.3292], ["O", 0.4049, 0.9768, 0.4307], ["Si", 0.635, 0.5479, 0.8871], ["O", 0.3794, 0.8523, 0.2695], ["O", 0.024, 0.1093, 0.3688], ["Si", 0.8993, 0.6697, 0.5703], ["O", 0.7325, 0.9863, 0.8986], ["N", 0.8379, 0.962, 0.6946]]}, "run_times": ["r²SCAN and HSE06 on the channel's crystal in our DFT code (8 atoms): 8 s on 16 vCPUs (Intel Xeon).", "melt, quench and vibrations of the glass with PET-MAD, 6 runs (116 atoms): 2,434 to 2,591 s each on 4 vCPUs (AMD EPYC).", "r²SCAN relaxation of the glass in our DFT code, with no result: 590 s on 16 vCPUs (AMD EPYC).", "r²SCAN relaxation of the glass in our DFT code, 5 runs (116 atoms): 191 to 899 s each on 16 vCPUs (AMD EPYC).", "levels of the glass in our DFT code, once with HSE06 and twice with dielectric-dependent PBE0, 5 runs (116 atoms): 229 to 777 s each on 16 vCPUs (AMD EPYC, Intel Xeon).", "melt and quench of the insulator on the channel with PET-MAD, 10 runs (281 atoms): 717 to 2,177 s each on 16 vCPUs (AMD EPYC, Intel Xeon).", "r²SCAN relaxation of the stack in our DFT code, 10 runs (377 atoms): 164 to 499 s each on 16 vCPUs (AMD EPYC, Intel Xeon)."]}